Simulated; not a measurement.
{"formula": "MgGa2GeN4", "space_group": "I-42m", "property": "point defect", "of": {"defect": "Sb on Ge's site"}, "method": {"name": "HSE06 supercell at one k-point, with the atoms held where r²SCAN left them after a search in PBEsol, and corrected for its size", "program": "VASP 6.6.1, with our DFT code for the band gap and the permittivities, and pydefect 0.10.1 for the correction", "known_error": "Twenty donors' levels were 0.13 eV from measured ones on average, but the eight deeper than 0.1 eV were 0.3 off and the worst 1.2."}, "notes": ["Charges from +1 to −1 were calculated, in a supercell of 80 atoms whose images lie 9.9 Å apart. There, at one mean-value k-point, away from Γ, VASP relaxed ten defect structures with PBEsol, and then, with r²SCAN, the best at each charge that the defect held. A relaxation stops, often at its first step in the second functional, once it is predicted to gain under 4 meV more in the first or 8 meV in the second, and that gain is counted. One that runs out of steps may have up to 50 meV left. The size correction (after Kumagai and Oba) uses a static permittivity of 9.1 to 9.7 by axis.", "Only the nearest neighbours are listed, so longer bonds may be left out.", "The remaining notes are on the crystal's structure and ground state.", "The gap in r²SCAN is typically 20 to 30% too narrow, by our tests."], "caution": "Some of these results are doubtful; see the notes after them.", "values": {"host_band_gap_eV": 3.43, "stable_charges": [1, 0], "further_charges_may_be_stable": true, "transition_levels": [{"charges": "+1/0", "above_valence_band_eV": null, "below_conduction_band_eV": null}]}, "structure": {"cell": {"a": 4.574, "c": 8.815}, "sites": [["Mg", "2a", 0, 0, 0], ["Ga", "4d", 0, 0.5, 0.25], ["Ge", "2b", 0, 0, 0.5], ["N", "8i", 0.2319, 0.2319, 0.3742]], "relaxed_in": "r²SCAN", "starting_structure": "a calculated one from the Alexandria database"}, "ground_state": {"method": "r²SCAN", "program": "our DFT code", "energy_above_hull_meV_per_atom": 24, "magnetic_order": "none"}, "notes_on_the_results": {"notes": ["VASP then ran HSE06 on three of the defect's structures and on the perfect cell, with the atoms held. Those are the states that were stable in r²SCAN or might become so, and the hybrid hasn't tested any other charge. The valence-band top is the perfect cell's highest level, moved by r²SCAN's step from its k-point to the true top, and the gap of 3.4 eV is HSE06's by our DFT code.", "As the Fermi level rises through the gap, the defect's charge goes from +1 to 0. (+1/0) isn't settled: at a charge of 0, the search for a trapped electron found only one that has at most a quarter of its orbital on any one atom, and whose depth this method can't give. It isn't known whether the defect can turn negative.", "Counting from the valence-band top, the study from r²SCAN's energies, in the same gap, has (+1/0) not settled.", "At a charge of +1, it has 4 N at 1.98 Å, where Ge had 4 N at 1.87 Å.", "These further numbers aren't settled. By HSE06's own states, at +1, 0 and −1, (+1/0) lies 0.24 eV inside the conduction band. The energy of an electron in a wide orbital depends on the cell. At its one k-point, the perfect crystal's lowest empty level lies 0.91 eV above the conduction-band bottom, and the electron gains up to 0.14 eV by exchange with itself.", "HSE06 often makes so wide a gap too narrow, by a few tenths of an eV or, in the widest, by over 2 eV, so levels may lie further from one edge or both than is given, and one just inside the true gap may be missed."]}, "run_times": {"this_property": ["Our DFT code, r²SCAN single point (8 atoms, 5×5×5 k-mesh): 6 s on 4 vCPUs (AMD EPYC).", "Our DFT code, HSE06 single point with band energies (8 atoms, 5×5×5 k-mesh, bands at 1 k-point): 22 s on 16 vCPUs (AMD EPYC).", "Our DFT code, r²SCAN single point with band energies (8 atoms, 245 k-points, bands at 4 k-points): 7 s on 4 vCPUs (AMD EPYC).", "Our DFT code, r²SCAN DFPT Γ-point phonons, permittivity and Born charges with their ground state (8 atoms, 147 k-points, further k-points of its own for the field's response): 18 s on 16 vCPUs (AMD EPYC).", "pydefect, finite-size charge corrections, 15 runs: 2 to 5 s each on 4 vCPUs (AMD EPYC), summing to 44 s.", "Its runs, timed or not, include those on the perfect crystal, and the semilocal search for the defect's structures."]}}